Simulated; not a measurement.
{"material": "amorphous Ca₀.₅P₀.₅O₁.₅N₀.₁₇ on Ge", "family": "amorphous insulators on silicon, germanium and other cubic channels", "design": {"channel": "Ge", "host": "Ca", "guest": "P", "share": 0.5, "nitrogen": 0.1}, "what": "one periodic stack of amorphous Ca₀.₅P₀.₅O₁.₅N₀.₁₇ and Ge(001), with two interfaces", "formula": "Ca26Ge88N10O92P26", "method": "A stack is periodic, with two abrupt interfaces on Ge(001), and has no native oxide, interlayer, hydrogen or fixed charge. The insulator has just enough extra anions to take the electrons of the faces' cut bonds. The insulator was melted and quenched between the faces by the learned potential PET-MAD, with every mass set to 25 u, under restraints that keep the channel whole, its back bonds free of anions, the anions apart and the film unpolarised. Then r²SCAN relaxed it for up to about eight steps at one k-point, with the channel's inner planes held, and lined up the two sides by the potentials at their atoms. The insulator's edges are medians over 6 cells of the glass alone, which PET-MAD quenched and r²SCAN relaxed. They are from PBE0 with 1/ε∞ of exact exchange, in one snapshot of PET-MAD's zero-point and 300 K vibrations. The channel's edges are HSE06's at r²SCAN's lattice, with the valence edge raised as spin–orbit coupling raises r²SCAN's. The code is our DFT code, but for the channel's lattice and spin–orbit shift and the glass's ε∞, which are VASP's.", "check_against_measurements": {"summary": "This method failed its check, against internal photoemission from one group on 12 channels and photoemission from seven groups on silicon. Between channels, a change in the insulator's conduction edge over the channel's valence edge was 0.68 eV off (root mean square), where 0.5 was allowed and predicting no change gives 0.70. A change of insulator was 0.69 eV off for electrons, against 0.64, and 0.87 for holes, against 0.92. Without silica, both were about twice as far off as predicting no change. Against internal photoemission, the conduction edges of insulators other than silica lay 0.5 eV too low on silicon, on average, and 0.5 eV too high on germanium. Barriers for holes were 0.7 eV too high on average, and Al₂O₃'s and HfO₂'s on silicon 0.9 to 2.3 eV too high. Nine of the alloy channels weren't compared, SiGe among them. The channel's gap, which the barrier for electrons subtracts, is unchecked, as are the density, the permittivity and the bonds.", "properties": {}}, "caveats": ["The potential feels no long-range field, and it sets where the ions near the interface end up, and so the interface's dipole. Melting eight pairs again in r²SCAN moved their mean barriers by up to 0.7 eV, and the standard errors leave that out.", "A stack has a gap if r²SCAN gives it over 0.3 eV at its one k-point. The others are averaged in, and the mean is unsound if they are the majority.", "By our own rule, a cell is partly crystallised if its cations' strongest Bragg peak is over half a perfect crystal's. Glassy ones have 0.15 to 0.4 of it, and some lie between.", "The hybrid's gaps of these glasses can miss those of real films by about 2 eV either way. Silica's is 9.9 eV against a measured 8.9 (Afanas'ev and Stesmans, 2000)."], "this_stack": {"electron_barrier_ev": 3.606, "hole_barrier_ev": 3.44, "r2scan_gap_at_one_k_point_ev": 0.22}, "mean_of_all_stacks": {"electron_barrier_ev": 4.01, "hole_barrier_ev": 3.037, "percent_with_a_gap": 50.0}, "partly_crystallised": false, "strongest_bragg_peak_of_the_cations": 0.166, "mean_atom_of_the_channel_faces": {"bonds_to_insulator_anions": 1.812, "bonds_to_insulator_cations": 0.0, "bonds_along_the_face": 0.125, "share_with_under_four_bonds": 0.062}, "largest_force_left_ev_angstrom": 0.178, "quench_ps": 14.4, "structure_from_learned_potential": {"lattice_angstrom": [[11.361, 0.0, 0.0], [0.0, 11.361, 0.0], [0.0, 0.0, 34.608]], "sites_fractional": [["Ge", 0.0433, 0.0465, 0.4167], ["Ge", 0.254, 0.25, 0.4003], ["Ge", 0.045, 0.5405, 0.4269], ["Ge", 0.2599, 0.7535, 0.4092], ["Ge", 0.4644, 0.9518, 0.4178], ["Ge", 0.7549, 0.2669, 0.4145], ["Ge", 0.4736, 0.4507, 0.4153], ["Ge", 0.7448, 0.7389, 0.4088], ["Ge", 0.1169, 0.3911, 0.3713], ["Ge", 0.383, 0.1083, 0.3691], ["Ge", 0.1236, 0.8808, 0.3722], ["Ge", 0.3816, 0.6146, 0.372], ["Ge", 0.6219, 0.3693, 0.3691], ["Ge", 0.8844, 0.1363, 0.3734], ["Ge", 0.6253, 0.8811, 0.3721], ["Ge", 0.8857, 0.6116, 0.3725], ["Ge", 0.002, 0.2563, 0.3293], ["Ge", 0.2482, 0.997, 0.3284], ["Ge", 0.9967, 0.7511, 0.3308], ["Ge", 0.2517, 0.5004, 0.3291], ["Ge", 0.5002, 0.2436, 0.3285], ["Ge", 0.756, 0.0059, 0.3315], ["Ge", 0.5038, 0.7486, 0.3306], ["Ge", 0.7504, 0.4988, 0.3298], ["Ge", 0.125, 0.125, 0.2872], ["Ge", 0.375, 0.375, 0.2872], ["Ge", 0.125, 0.625, 0.2872], ["Ge", 0.375, 0.875, 0.2872], ["Ge", 0.625, 0.125, 0.2872], ["Ge", 0.875, 0.375, 0.2872], ["Ge", 0.625, 0.625, 0.2872], ["Ge", 0.875, 0.875, 0.2872], ["Ge", 0.0, 0.0, 0.2462], ["Ge", 0.25, 0.25, 0.2462], ["Ge", 0.0, 0.5, 0.2462], ["Ge", 0.25, 0.75, 0.2462], ["Ge", 0.5, 0.0, 0.2462], ["Ge", 0.75, 0.25, 0.2462], ["Ge", 0.5, 0.5, 0.2462], ["Ge", 0.75, 0.75, 0.2462], ["Ge", 0.125, 0.375, 0.2052], ["Ge", 0.375, 0.125, 0.2052], ["Ge", 0.125, 0.875, 0.2052], ["Ge", 0.375, 0.625, 0.2052], ["Ge", 0.625, 0.375, 0.2052], ["Ge", 0.875, 0.125, 0.2052], ["Ge", 0.625, 0.875, 0.2052], ["Ge", 0.875, 0.625, 0.2052], ["Ge", 0.0, 0.25, 0.1641], ["Ge", 0.25, 0.0, 0.1641], ["Ge", 0.0, 0.75, 0.1641], ["Ge", 0.25, 0.5, 0.1641], ["Ge", 0.5, 0.25, 0.1641], ["Ge", 0.75, 0.0, 0.1641], ["Ge", 0.5, 0.75, 0.1641], ["Ge", 0.75, 0.5, 0.1641], ["Ge", 0.125, 0.125, 0.1231], ["Ge", 0.375, 0.375, 0.1231], ["Ge", 0.125, 0.625, 0.1231], ["Ge", 0.375, 0.875, 0.1231], ["Ge", 0.625, 0.125, 0.1231], ["Ge", 0.875, 0.375, 0.1231], ["Ge", 0.625, 0.625, 0.1231], ["Ge", 0.875, 0.875, 0.1231], ["Ge", 0.9968, 0.0024, 0.0839], ["Ge", 0.25, 0.257, 0.0788], ["Ge", 0.0063, 0.4915, 0.082], ["Ge", 0.2605, 0.748, 0.0807], ["Ge", 0.4969, 0.9996, 0.081], ["Ge", 0.7482, 0.2572, 0.0815], ["Ge", 0.4927, 0.5041, 0.0787], ["Ge", 0.7488, 0.756, 0.0857], ["Ge", 0.135, 0.3919, 0.0333], ["Ge", 0.3719, 0.1245, 0.0388], ["Ge", 0.1335, 0.8845, 0.0471], ["Ge", 0.3819, 0.6365, 0.031], ["Ge", 0.6291, 0.3889, 0.0386], ["Ge", 0.884, 0.1367, 0.044], ["Ge", 0.6354, 0.8792, 0.0425], ["Ge", 0.8734, 0.6244, 0.0504], ["Ge", 0.0165, 0.2426, 0.9984], ["Ge", 0.2043, 0.0317, 0.0007], ["Ge", 0.0154, 0.7392, 0.0148], ["Ge", 0.2258, 0.5524, 0.9828], ["Ge", 0.5308, 0.2289, 0.0026], ["Ge", 0.7498, 0.0224, 0.0028], ["Ge", 0.5695, 0.7246, 0.9979], ["Ge", 0.7287, 0.5558, 0.0037], ["P", 0.5646, 0.7884, 0.6006], ["O", 0.8277, 0.7766, 0.9265], ["O", 0.5229, 0.6767, 0.9008], ["O", 0.4036, 0.0646, 0.9422], ["O", 0.159, 0.653, 0.4324], ["O", 0.5735, 0.1302, 0.903], ["P", 0.8627, 0.4594, 0.7435], ["O", 0.6357, 0.3679, 0.6599], ["O", 0.293, 0.509, 0.8375], ["Ca", 0.8135, 0.4025, 0.6407], ["O", 0.8649, 0.7901, 0.4418], ["N", 0.1016, 0.126, 0.9788], ["O", 0.5365, 0.6155, 0.6836], ["O", 0.9047, 0.8256, 0.9916], ["O", 0.1562, 0.4397, 0.7845], ["O", 0.497, 0.9017, 0.6013], ["Ca", 0.1489, 0.5965, 0.7371], ["P", 0.8139, 0.3722, 0.5542], ["O", 0.0166, 0.8782, 0.8303], ["O", 0.0739, 0.6747, 0.6798], ["P", 0.3117, 0.2471, 0.536], ["P", 0.8865, 0.8783, 0.9488], ["O", 0.9327, 0.1086, 0.8135], ["P", 0.0068, 0.333, 0.8944], ["N", 0.3901, 0.8509, 0.911], ["O", 0.2357, 0.0103, 0.8979], ["O", 0.7298, 0.1738, 0.8436], ["O", 0.7163, 0.3481, 0.9367], ["P", 0.0538, 0.7504, 0.8387], ["P", 0.5042, 0.3603, 0.6605], ["P", 0.288, 0.4635, 0.7957], ["N", 0.9767, 0.0367, 0.4643], ["O", 0.7493, 0.7455, 0.8047], ["Ca", 0.7204, 0.6818, 0.6919], ["P", 0.02, 0.3196, 0.6892], ["O", 0.5497, 0.4473, 0.459], ["Ca", 0.2663, 0.9908, 0.7594], ["Ca", 0.8068, 0.9546, 0.6441], ["O", 0.1428, 0.7375, 0.8713], ["O", 0.6852, 0.0918, 0.6144], ["O", 0.4167, 0.2949, 0.5585], ["O", 0.8989, 0.3007, 0.969], ["O", 0.2137, 0.1495, 0.6373], ["O", 0.0316, 0.1975, 0.7136], ["O", 0.2627, 0.5393, 0.9351], ["O", 0.6705, 0.7812, 0.6289], ["Ca", 0.894, 0.8998, 0.7738], ["O", 0.9421, 0.6815, 0.8545], ["O", 0.6015, 0.8825, 0.8861], ["O", 0.6478, 0.6846, 0.4439], ["P", 0.4464, 0.7733, 0.7854], ["O", 0.4699, 0.6848, 0.6161], ["O", 0.9411, 0.0756, 0.6064], ["O", 0.0575, 0.0013, 0.7444], ["P", 0.8335, 0.4056, 0.944], ["O", 0.8182, 0.4844, 0.5782], ["O", 0.3906, 0.7556, 0.8238], ["O", 0.1977, 0.3145, 0.5414], ["P", 0.8419, 0.7923, 0.4863], ["O", 0.4555, 0.4719, 0.6349], ["P", 0.6532, 0.777, 0.7762], ["O", 0.8505, 0.3658, 0.439], ["O", 0.1285, 0.3863, 0.7002], ["O", 0.0522, 0.3721, 0.8536], ["N", 0.5491, 0.6806, 0.7704], ["Ca", 0.4387, 0.1132, 0.5954], ["Ca", 0.5597, 0.815, 0.4889], ["N", 0.9128, 0.4341, 0.9063], ["O", 0.9959, 0.7102, 0.6143], ["Ca", 0.8143, 0.6986, 0.5724], ["O", 0.7524, 0.9828, 0.8098], ["P", 0.0335, 0.9599, 0.4982], ["P", 0.9583, 0.69, 0.6567], ["O", 0.9631, 0.836, 0.5038], ["O", 0.954, 0.2095, 0.8919], ["O", 0.8531, 0.8962, 0.5783], ["P", 0.0031, 0.0583, 0.7093], ["Ca", 0.7378, 0.5137, 0.4679], ["Ca", 0.1964, 0.7356, 0.6309], ["O", 0.6033, 0.7457, 0.5607], ["O", 0.069, 0.017, 0.6718], ["O", 0.5033, 0.0003, 0.4647], ["O", 0.8458, 0.0114, 0.8729], ["O", 0.4759, 0.2643, 0.9554], ["Ca", 0.2948, 0.2536, 0.6984], ["Ca", 0.7805, 0.8195, 0.8647], ["P", 0.2074, 0.0326, 0.6585], ["Ca", 0.5208, 0.4881, 0.7498], ["O", 0.3601, 0.3432, 0.4241], ["N", 0.3756, 0.3497, 0.7906], ["Ca", 0.3062, 0.0391, 0.4823], ["P", 0.91, 0.0132, 0.5689], ["N", 0.8059, 0.9914, 0.9559], ["P", 0.8176, 0.0772, 0.8344], ["Ca", 0.9815, 0.5207, 0.8166], ["O", 0.8876, 0.7942, 0.6734], ["Ca", 0.0479, 0.0271, 0.8823], ["O", 0.8727, 0.584, 0.6589], ["O", 0.3499, 0.2289, 0.4933], ["O", 0.3642, 0.8228, 0.7551], ["O", 0.9929, 0.2984, 0.6476], ["O", 0.8746, 0.037, 0.7045], ["P", 0.3172, 0.2212, 0.7972], ["P", 0.524, 0.8048, 0.9118], ["Ca", 0.3282, 0.6678, 0.8788], ["O", 0.5697, 0.8166, 0.9557], ["P", 0.446, 0.6018, 0.6523], ["O", 0.7377, 0.4956, 0.734], ["P", 0.3194, 0.9594, 0.9262], ["O", 0.7471, 0.2819, 0.5851], ["O", 0.5565, 0.8743, 0.7922], ["O", 0.2391, 0.1913, 0.7604], ["O", 0.9018, 0.3761, 0.7057], ["Ca", 0.0967, 0.1976, 0.5803], ["O", 0.2271, 0.222, 0.8303], ["O", 0.0963, 0.6522, 0.98], ["O", 0.8286, 0.6692, 0.5044], ["O", 0.1736, 0.1404, 0.4301], ["O", 0.0062, 0.8991, 0.9308], ["N", 0.8336, 0.5289, 0.9667], ["O", 0.2628, 0.9254, 0.9664], ["O", 0.2319, 0.9253, 0.6347], ["O", 0.7352, 0.3762, 0.5188], ["P", 0.7008, 0.1498, 0.576], ["Ca", 0.5469, 0.2705, 0.495], ["P", 0.4621, 0.1757, 0.9208], ["O", 0.4045, 0.1175, 0.8002], ["O", 0.4519, 0.3785, 0.7011], ["O", 0.6959, 0.1958, 0.4549], ["O", 0.0878, 0.6909, 0.8001], ["N", 0.3618, 0.8415, 0.4376], ["Ca", 0.0558, 0.2557, 0.7964], ["O", 0.1104, 0.3332, 0.9224], ["O", 0.5951, 0.1515, 0.5506], ["O", 0.1583, 0.9215, 0.4932], ["Ca", 0.8743, 0.2099, 0.4875], ["O", 0.9467, 0.5629, 0.7457], ["O", 0.4474, 0.2496, 0.6451], ["Ca", 0.5604, 0.0452, 0.8399], ["O", 0.803, 0.0956, 0.5501], ["O", 0.7151, 0.8212, 0.7397], ["Ca", 0.2565, 0.3684, 0.8831], ["O", 0.2768, 0.0437, 0.6961], ["O", 0.6419, 0.13, 0.9889], ["O", 0.8826, 0.3801, 0.7782], ["O", 0.9306, 0.3137, 0.546], ["Ca", 0.9797, 0.6363, 0.9204], ["O", 0.3312, 0.5547, 0.7658], ["O", 0.7439, 0.8741, 0.4972], ["O", 0.3204, 0.6233, 0.6641], ["N", 0.0126, 0.0284, 0.5389], ["O", 0.3828, 0.2292, 0.8918], ["Ca", 0.7658, 0.1606, 0.9153], ["O", 0.2871, 0.1162, 0.5513]]}, "structure_after_r2scan": {"lattice_angstrom": [[11.361, 0.0, 0.0], [0.0, 11.361, 0.0], [0.0, 0.0, 34.608]], "sites_fractional": [["Ge", 0.0376, 0.0451, 0.4142], ["Ge", 0.2509, 0.2463, 0.3989], ["Ge", 0.0476, 0.5449, 0.4288], ["Ge", 0.2633, 0.7562, 0.4091], ["Ge", 0.4559, 0.9675, 0.4169], ["Ge", 0.7563, 0.267, 0.411], ["Ge", 0.4713, 0.4449, 0.4124], ["Ge", 0.7353, 0.7306, 0.4065], ["Ge", 0.115, 0.3934, 0.3719], ["Ge", 0.3775, 0.1085, 0.3656], ["Ge", 0.1217, 0.8789, 0.3717], ["Ge", 0.3807, 0.6139, 0.3711], ["Ge", 0.6228, 0.3699, 0.3661], ["Ge", 0.8849, 0.1372, 0.3708], ["Ge", 0.6216, 0.8844, 0.3724], ["Ge", 0.8852, 0.6079, 0.3723], ["Ge", 0.0047, 0.2588, 0.3288], ["Ge", 0.2441, 0.9931, 0.3272], ["Ge", 0.9954, 0.7483, 0.3309], ["Ge", 0.2502, 0.4991, 0.329], ["Ge", 0.4988, 0.2434, 0.3273], ["Ge", 0.7548, 0.0051, 0.331], ["Ge", 0.503, 0.7492, 0.3307], ["Ge", 0.7521, 0.5004, 0.3286], ["Ge", 0.125, 0.125, 0.2872], ["Ge", 0.375, 0.375, 0.2872], ["Ge", 0.125, 0.625, 0.2872], ["Ge", 0.375, 0.875, 0.2872], ["Ge", 0.625, 0.125, 0.2872], ["Ge", 0.875, 0.375, 0.2872], ["Ge", 0.625, 0.625, 0.2872], ["Ge", 0.875, 0.875, 0.2872], ["Ge", 0.0, 0.0, 0.2462], ["Ge", 0.25, 0.25, 0.2462], ["Ge", 0.0, 0.5, 0.2462], ["Ge", 0.25, 0.75, 0.2462], ["Ge", 0.5, 0.0, 0.2462], ["Ge", 0.75, 0.25, 0.2462], ["Ge", 0.5, 0.5, 0.2462], ["Ge", 0.75, 0.75, 0.2462], ["Ge", 0.125, 0.375, 0.2052], ["Ge", 0.375, 0.125, 0.2052], ["Ge", 0.125, 0.875, 0.2052], ["Ge", 0.375, 0.625, 0.2052], ["Ge", 0.625, 0.375, 0.2052], ["Ge", 0.875, 0.125, 0.2052], ["Ge", 0.625, 0.875, 0.2052], ["Ge", 0.875, 0.625, 0.2052], ["Ge", 0.0, 0.25, 0.1641], ["Ge", 0.25, 0.0, 0.1641], ["Ge", 0.0, 0.75, 0.1641], ["Ge", 0.25, 0.5, 0.1641], ["Ge", 0.5, 0.25, 0.1641], ["Ge", 0.75, 0.0, 0.1641], ["Ge", 0.5, 0.75, 0.1641], ["Ge", 0.75, 0.5, 0.1641], ["Ge", 0.125, 0.125, 0.1231], ["Ge", 0.375, 0.375, 0.1231], ["Ge", 0.125, 0.625, 0.1231], ["Ge", 0.375, 0.875, 0.1231], ["Ge", 0.625, 0.125, 0.1231], ["Ge", 0.875, 0.375, 0.1231], ["Ge", 0.625, 0.625, 0.1231], ["Ge", 0.875, 0.875, 0.1231], ["Ge", 0.9951, 0.004, 0.0844], ["Ge", 0.2482, 0.2561, 0.0786], ["Ge", 0.0035, 0.4921, 0.0825], ["Ge", 0.2574, 0.7488, 0.0808], ["Ge", 0.4959, 0.9985, 0.0804], ["Ge", 0.7458, 0.2579, 0.081], ["Ge", 0.4906, 0.5021, 0.0785], ["Ge", 0.7478, 0.7563, 0.0853], ["Ge", 0.1283, 0.3885, 0.0338], ["Ge", 0.3674, 0.1213, 0.0381], ["Ge", 0.1235, 0.8792, 0.047], ["Ge", 0.375, 0.6331, 0.0313], ["Ge", 0.6239, 0.3854, 0.037], ["Ge", 0.8738, 0.1281, 0.0437], ["Ge", 0.6274, 0.8721, 0.0413], ["Ge", 0.8653, 0.6183, 0.0501], ["Ge", 0.0099, 0.2364, 0.9991], ["Ge", 0.1986, 0.0248, 0.0013], ["Ge", 0.0056, 0.7334, 0.0147], ["Ge", 0.2141, 0.5495, 0.9833], ["Ge", 0.5241, 0.2236, 0.0], ["Ge", 0.7405, 0.0139, 0.0019], ["Ge", 0.5588, 0.7156, 0.9973], ["Ge", 0.7245, 0.5499, 0.0018], ["P", 0.5316, 0.7719, 0.5912], ["O", 0.8086, 0.7639, 0.9262], ["O", 0.4903, 0.6564, 0.9026], ["O", 0.3775, 0.0524, 0.9414], ["O", 0.1623, 0.6547, 0.4319], ["O", 0.5617, 0.0934, 0.9059], ["P", 0.8277, 0.4297, 0.7429], ["O", 0.6003, 0.3478, 0.6603], ["O", 0.2543, 0.4851, 0.8361], ["Ca", 0.7748, 0.3829, 0.6384], ["O", 0.8546, 0.777, 0.4398], ["N", 0.0945, 0.1194, 0.9791], ["O", 0.5091, 0.609, 0.6747], ["O", 0.8902, 0.8109, 0.9906], ["O", 0.1213, 0.4125, 0.7823], ["O", 0.4542, 0.8783, 0.5937], ["Ca", 0.1082, 0.5721, 0.7365], ["P", 0.7795, 0.3543, 0.5521], ["O", 0.9825, 0.8519, 0.8274], ["O", 0.0338, 0.6579, 0.6776], ["P", 0.2816, 0.2442, 0.5386], ["P", 0.8713, 0.8635, 0.9482], ["O", 0.8972, 0.0822, 0.8096], ["P", 0.9945, 0.3075, 0.8927], ["N", 0.3627, 0.8372, 0.9092], ["O", 0.2094, 0.9985, 0.8978], ["O", 0.7029, 0.1569, 0.8429], ["O", 0.7097, 0.3344, 0.9352], ["P", 0.0216, 0.7248, 0.8364], ["P", 0.4685, 0.3455, 0.6596], ["P", 0.2514, 0.4395, 0.7944], ["N", 0.9655, 0.0333, 0.4605], ["O", 0.7133, 0.7201, 0.8057], ["Ca", 0.6858, 0.6528, 0.6969], ["P", 0.9843, 0.2996, 0.686], ["O", 0.5452, 0.4371, 0.4559], ["Ca", 0.2395, 0.9675, 0.7544], ["Ca", 0.7665, 0.9349, 0.6395], ["O", 0.1137, 0.7174, 0.8683], ["O", 0.6373, 0.072, 0.6075], ["O", 0.3768, 0.2825, 0.5665], ["O", 0.8913, 0.2896, 0.9693], ["O", 0.1792, 0.1299, 0.6343], ["O", 0.0016, 0.1755, 0.7087], ["O", 0.241, 0.5304, 0.9352], ["O", 0.641, 0.7714, 0.6178], ["Ca", 0.8591, 0.8891, 0.7726], ["O", 0.9125, 0.6566, 0.8539], ["O", 0.5732, 0.8566, 0.8837], ["O", 0.6341, 0.674, 0.4398], ["P", 0.4148, 0.7455, 0.7833], ["O", 0.4558, 0.6542, 0.6045], ["O", 0.8976, 0.0669, 0.6028], ["O", 0.0223, 0.9799, 0.7399], ["P", 0.8267, 0.3918, 0.9432], ["O", 0.7783, 0.4675, 0.5754], ["O", 0.3615, 0.7184, 0.8214], ["O", 0.1647, 0.3087, 0.5425], ["P", 0.8242, 0.7882, 0.4835], ["O", 0.4265, 0.4521, 0.6311], ["P", 0.6213, 0.7549, 0.7764], ["O", 0.8426, 0.3643, 0.439], ["O", 0.092, 0.3675, 0.6969], ["O", 0.0311, 0.34, 0.8506], ["N", 0.5201, 0.6578, 0.7664], ["Ca", 0.4035, 0.0983, 0.5946], ["Ca", 0.5411, 0.8031, 0.485], ["N", 0.9089, 0.415, 0.9058], ["O", 0.9484, 0.6889, 0.6128], ["Ca", 0.7796, 0.6854, 0.5708], ["O", 0.7146, 0.962, 0.8108], ["P", 0.0136, 0.9579, 0.4963], ["P", 0.9155, 0.6696, 0.6558], ["O", 0.9445, 0.8333, 0.5009], ["O", 0.9356, 0.1865, 0.8917], ["O", 0.8256, 0.8835, 0.5725], ["P", 0.9689, 0.0371, 0.7046], ["Ca", 0.7244, 0.5058, 0.4678], ["Ca", 0.1499, 0.7166, 0.6253], ["O", 0.5714, 0.739, 0.5501], ["O", 0.0343, 0.9943, 0.6672], ["O", 0.4786, 0.0368, 0.4615], ["O", 0.8199, 0.9926, 0.8716], ["O", 0.4643, 0.2473, 0.9518], ["Ca", 0.2598, 0.2338, 0.6941], ["Ca", 0.7532, 0.7984, 0.8644], ["P", 0.1724, 0.0107, 0.6542], ["Ca", 0.4854, 0.4569, 0.7523], ["O", 0.3678, 0.3273, 0.4223], ["N", 0.3417, 0.3262, 0.7908], ["Ca", 0.2828, 0.0477, 0.4828], ["P", 0.8738, 0.0051, 0.5648], ["N", 0.7966, 0.9805, 0.9554], ["P", 0.7856, 0.0567, 0.8336], ["Ca", 0.9476, 0.4907, 0.8178], ["O", 0.8419, 0.7726, 0.6717], ["Ca", 0.0233, 0.0023, 0.8793], ["O", 0.8336, 0.5611, 0.6592], ["O", 0.3262, 0.2384, 0.4962], ["O", 0.331, 0.7969, 0.7538], ["O", 0.9563, 0.282, 0.6442], ["O", 0.8403, 0.0201, 0.6988], ["P", 0.2888, 0.194, 0.7934], ["P", 0.4953, 0.7859, 0.9114], ["Ca", 0.2987, 0.6452, 0.8788], ["O", 0.5436, 0.8051, 0.9546], ["P", 0.4209, 0.5879, 0.6433], ["O", 0.7007, 0.4626, 0.7349], ["P", 0.2939, 0.9457, 0.9257], ["O", 0.7066, 0.2644, 0.5812], ["O", 0.5215, 0.8483, 0.7918], ["O", 0.2128, 0.1692, 0.756], ["O", 0.8654, 0.3503, 0.7038], ["Ca", 0.0594, 0.1909, 0.5801], ["O", 0.1981, 0.1828, 0.8264], ["O", 0.0841, 0.647, 0.9798], ["O", 0.8066, 0.6685, 0.5033], ["O", 0.1689, 0.136, 0.4276], ["O", 0.9905, 0.8801, 0.9294], ["N", 0.8259, 0.5175, 0.9641], ["O", 0.2407, 0.9127, 0.9662], ["O", 0.1951, 0.9057, 0.6293], ["O", 0.7121, 0.3552, 0.5143], ["P", 0.6583, 0.1343, 0.57], ["Ca", 0.524, 0.2395, 0.4816], ["P", 0.4512, 0.1519, 0.9194], ["O", 0.3801, 0.094, 0.7948], ["O", 0.4114, 0.3711, 0.6991], ["O", 0.6905, 0.1822, 0.447], ["O", 0.0527, 0.6614, 0.7983], ["N", 0.3635, 0.848, 0.4372], ["Ca", 0.0256, 0.2271, 0.7933], ["O", 0.1038, 0.304, 0.9181], ["O", 0.5558, 0.1414, 0.5433], ["O", 0.1399, 0.9213, 0.4945], ["Ca", 0.8546, 0.1976, 0.4865], ["O", 0.9078, 0.5362, 0.7444], ["O", 0.4124, 0.2314, 0.6461], ["Ca", 0.5287, 0.0244, 0.8402], ["O", 0.7632, 0.0805, 0.5452], ["O", 0.6874, 0.8032, 0.7411], ["Ca", 0.2432, 0.3258, 0.876], ["O", 0.243, 0.0187, 0.6915], ["O", 0.6366, 0.1248, 0.9876], ["O", 0.8537, 0.3494, 0.7768], ["O", 0.8989, 0.2979, 0.5468], ["Ca", 0.9655, 0.6236, 0.9199], ["O", 0.2952, 0.5291, 0.7642], ["O", 0.7242, 0.8724, 0.4897], ["O", 0.2949, 0.6173, 0.6521], ["N", 0.9775, 0.0294, 0.5353], ["O", 0.3858, 0.2009, 0.8856], ["Ca", 0.7491, 0.1444, 0.915], ["O", 0.2544, 0.1089, 0.5489]]}, "definitions": "The barrier for holes is the channel's valence edge less the insulator's, and that for electrons is the insulator's conduction edge less the channel's. By our own rule, the glass's valence edge passes over one filled level for every 20 anions, which in oxides usually puts it 0.2 to 0.7 eV under the highest, and with nitrogen can put it further. Its conduction edge passes over up to as many empty levels that are spread over fewer than ten atoms.", "run_times": ["r²SCAN and HSE06 on the channel's crystal in our DFT code (8 atoms): 44 s on 16 vCPUs (Intel Xeon).", "melt, quench and vibrations of the glass with PET-MAD, 6 runs (112 atoms): 1,315 to 1,462 s each on 4 vCPUs (Intel Xeon).", "r²SCAN relaxation of the glass in our DFT code, 6 runs (112 atoms): 296 to 621 s each on 16 vCPUs (AMD EPYC, Intel Xeon).", "levels of the glass in our DFT code, once with HSE06 and twice with dielectric-dependent PBE0, 6 runs (112 atoms): 212 to 486 s each on 16 vCPUs (AMD EPYC).", "melt and quench of the insulator on the channel with PET-MAD, 10 runs (242 atoms): 621 to 2,629 s each on 16 vCPUs (AMD EPYC, Intel Xeon).", "r²SCAN relaxation of the stack in our DFT code, 10 runs (242 atoms): 338 to 1,122 s each on 16 vCPUs (AMD EPYC, Intel Xeon)."]}